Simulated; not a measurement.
{"material": "monolayer PtS₂ on W(111)", "family": "contacts to monolayer semiconductors", "design": {"channel": "PtS2", "contact": "W", "face": "(111)"}, "system": "monolayer PtS₂ on W(111)", "channel": "PtS₂", "contact": "W", "contact_structure": "bcc", "contact_face": "(111)", "method": "One unstrained sheet on a slab of the contact, relaxed in r²SCAN+rVV10 by our DFT code, with 0.1 eV of Gaussian smearing, from a structure that the learned potential PET-MAD had chosen and relaxed. The free sheet's HSE06 band edges, with spin–orbit shifts from r²SCAN in VASP, are placed by the electrostatic potential at the sheet's innermost atoms. The values are the cells' weighted mean.", "check_against_measurements": {"summary": "Against published spectra of 18 monolayers on clean conductors (such as those of Bruix et al.), hole barriers were 0.20 eV off (root mean square, and 0.64 at worst), and the change from one channel to another 0.13 eV off, while three monolayer transistors' electron barriers (Xing et al. and Liu et al.) were 0.16 to 0.63 eV under the calculated ones. The change from one contact to another is much less sure: in those spectra it was 0.23 eV off, no better than predicting no change (0.20), and in devices, mostly of thicker flakes that were calculated as one sheet, it was 0.34 eV off against 0.42, a gain that rests on one laboratory's series, with only 5 of 14 large calculated changes measured at half their size or more. One more measured contact gave no result, as its relaxation didn't settle. A later comparison, with one spectrum each of MoSSe, WSSe, PtTe₂, phosphorene, arsenene and PbI₂ (such as that of Sakano et al.), was worse: their hole barriers were 0.38 eV off (0.73 for phosphorene), and a change of channel 0.41 eV, against 0.73 for predicting none. Beyond those, only the dichalcogenides of Mo and W, PtSe₂, InSe and GaSe were compared. The other properties, the metallic compounds and most of the other contacts weren't.", "properties": {"electron barrier": {"bar": "missed, with an error of 0.23 eV in a change of contact in spectra, against 0.20 for predicting no change, though it met the bar in devices and, over all the spectra, for a change of channel", "least_change_taken_as_resolved": "0.45 eV"}, "hole barrier": {"bar": "missed, with an error of 0.23 eV in a change of contact in spectra, against 0.20 for predicting no change, though it met the bar in devices and, over all the spectra, for a change of channel", "least_change_taken_as_resolved": "0.45 eV"}}, "failed": {"a barrier's change between two contacts, against spectra": "an error in a change of 0.23 eV, against a bar of 0.40 and 0.20 for predicting no change, though it beat that against devices"}}, "limits": "This is an ideal, clean and static contact to an undoped sheet, unlike a metal that is evaporated straight onto one. The free sheet's edges are moved rigidly, which leaves out the contact's screening of the gap and the mixing of their states. Barriers read from transistors can be far lower. Only pure Fe, Co and Ni have spin, and no charge density wave is looked for, though a contact's free top layer can relax into one. The sheet can shift one thin slab's work function by up to about 0.3 eV.", "caution": "Some of these results are doubtful; see the notes after them.", "definitions": "The electron barrier is the sheet's conduction edge less the Fermi level, and the hole barrier the Fermi level less its valence edge. The spacing is between the two facing planes of atoms. The work of separation parts the two without letting either relax.", "free_sheet": {"structure": "1T", "lattice_A": [3.523, 3.523], "ionisation_energy_eV": 6.964, "electron_affinity_eV": 4.313}, "values": {"electron_barrier_eV": 1.857, "hole_barrier_eV": 0.793, "work_function_of_slab_underside_eV": 4.227, "vacuum_level_change_on_adding_sheet_eV": 1.343, "rigid_work_of_separation_J_per_m2": 4.781, "spacing_between_outer_planes_A": 1.509}, "cells": [{"contact_thickness": "9 planes", "contact_strains": [0.0318, 0.0318], "area_A2": 129.0, "weight": 0.5, "values": {"electron_barrier_eV": 1.872, "hole_barrier_eV": 0.778, "work_function_of_slab_underside_eV": 4.171, "vacuum_level_change_on_adding_sheet_eV": 1.367, "rigid_work_of_separation_J_per_m2": 4.533, "spacing_between_outer_planes_A": 1.562}, "largest_force_eV_per_A": 0.048, "structure_from_learned_potential": {"cell_A": [[0.0, 12.205, 0.0], [-10.57, -6.103, 0.0], [0.0, 0.0, 25.648]], "symbols": ["Pt", "S", "S", "Pt", "S", "S", "Pt", "S", "S", "Pt", "S", "S", "Pt", "S", "S", "Pt", "S", "S", "Pt", "S", "S", "Pt", "S", "S", "Pt", "S", "S", "Pt", "S", "S", "Pt", "S", "S", "Pt", "S", "S", "W", "W", "W", "W", "W", "W", "W", "W", "W", "W", "W", "W", "W", "W", "W", "W", "W", "W", "W", "W", "W", "W", "W", "W", "W", "W", "W", "W", "W", "W", "W", "W", "W", "W", "W", "W", "W", "W", "W", "W", "W", "W", "W", "W", "W", "W", "W", "W", "W", "W", "W", "W", "W", "W", "W", "W", "W", "W", "W", "W", "W", "W", "W"], "positions_A": [[-11.735, 3.671, 16.528], [-11.625, 5.786, 17.624], [-10.192, 3.868, 14.528], [-8.432, 3.815, 17.152], [-8.544, 5.913, 18.09], [-6.677, 4.769, 16.016], [-9.976, 6.964, 16.528], [-10.284, 8.948, 18.375], [-8.052, 8.136, 15.859], [-11.507, 9.917, 16.519], [-11.827, 11.754, 17.891], [-9.805, 10.573, 14.626], [-6.432, 6.894, 17.095], [-6.05, 8.954, 18.198], [-4.753, 7.946, 15.352], [-8.19, 9.586, 17.908], [-8.115, 11.759, 18.44], [-6.3, 11.245, 15.205], [-9.913, 12.814, 17.221], [-10.249, 14.973, 18.083], [-8.202, 13.96, 16.067], [-3.015, 6.739, 16.797], [-2.928, 9.007, 17.945], [-1.409, 7.592, 15.314], [-4.634, 9.979, 16.63], [-4.546, 11.835, 18.09], [-2.843, 10.932, 15.256], [-6.421, 12.856, 17.143], [-5.926, 14.667, 18.648], [-4.836, 14.012, 15.819], [-2.917, 12.986, 16.688], [-2.708, 15.089, 17.798], [-1.108, 14.002, 15.043], [-4.728, 16.002, 16.998], [-4.654, 18.024, 18.209], [-3.73, 17.032, 14.956], [0.025, 0.036, 13.81], [-1.59, 4.379, 13.854], [-4.604, 0.749, 13.767], [-7.63, -2.635, 13.853], [-3.015, 8.735, 13.78], [-5.946, 5.247, 13.782], [-9.062, 1.804, 13.779], [-8.416, 4.404, 12.948], [-10.083, -3.513, 12.989], [-2.547, -0.881, 12.942], [-5.529, 7.873, 13.023], [-1.056, 6.965, 12.996], [-4.057, 3.42, 12.949], [-7.028, 0.006, 12.971], [-6.543, 2.615, 12.184], [-8.053, 6.974, 12.184], [-0.503, 9.59, 12.184], [-3.523, 6.102, 12.184], [-9.563, -0.872, 12.184], [-2.013, 1.744, 12.184], [-5.033, -1.744, 12.184], [-4.53, 0.872, 11.216], [-6.04, 5.231, 11.216], [-9.06, 1.744, 11.216], [-1.51, 4.359, 11.216], [-7.55, -2.615, 11.216], [0.0, 0.0, 11.216], [-3.02, 8.718, 11.216], [-2.517, -0.872, 10.327], [-4.027, 3.487, 10.327], [-7.047, 0.0, 10.327], [-10.066, -3.487, 10.327], [-5.537, 7.846, 10.327], [-8.556, 4.359, 10.327], [-1.007, 6.974, 10.327], [-0.503, 9.59, 9.447], [-2.013, 1.744, 9.447], [-5.033, -1.744, 9.447], [-8.053, 6.974, 9.447], [-3.523, 6.102, 9.447], [-6.543, 2.615, 9.447], [-9.563, -0.872, 9.447], [-9.06, 1.744, 8.458], [0.0, 0.0, 8.458], [-3.02, 8.718, 8.458], [-6.04, 5.231, 8.458], [-1.51, 4.359, 8.458], [-4.53, 0.872, 8.458], [-7.55, -2.615, 8.458], [-7.047, 0.0, 7.707], [-8.556, 4.359, 7.707], [-1.007, 6.974, 7.707], [-4.027, 3.487, 7.707], [-10.066, -3.487, 7.707], [-2.517, -0.872, 7.707], [-5.537, 7.846, 7.707], [-5.033, -1.744, 7.0], [-6.543, 2.615, 7.0], [-9.563, -0.872, 7.0], [-2.013, 1.744, 7.0], [-8.053, 6.974, 7.0], [-0.503, 9.59, 7.0], [-3.523, 6.102, 7.0]]}, "structure_after_dft": {"cell_A": [[0.0, 12.205, 0.0], [-10.57, -6.103, 0.0], [0.0, 0.0, 25.648]], "symbols": ["Pt", "S", "S", "Pt", "S", "S", "Pt", "S", "S", "Pt", "S", "S", "Pt", "S", "S", "Pt", "S", "S", "Pt", "S", "S", "Pt", "S", "S", "Pt", "S", "S", "Pt", "S", "S", "Pt", "S", "S", "Pt", "S", "S", "W", "W", "W", "W", "W", "W", "W", "W", "W", "W", "W", "W", "W", "W", "W", "W", "W", "W", "W", "W", "W", "W", "W", "W", "W", "W", "W", "W", "W", "W", "W", "W", "W", "W", "W", "W", "W", "W", "W", "W", "W", "W", "W", "W", "W", "W", "W", "W", "W", "W", "W", "W", "W", "W", "W", "W", "W", "W", "W", "W", "W", "W", "W"], "positions_A": [[-11.626, 3.663, 16.586], [-11.457, 5.73, 17.755], [-10.157, 3.874, 14.448], [-8.348, 3.755, 17.196], [-8.213, 5.876, 18.142], [-6.572, 4.582, 15.998], [-9.755, 6.76, 16.593], [-10.163, 9.547, 18.43], [-7.978, 8.047, 15.904], [-11.527, 10.06, 16.45], [-11.143, 11.516, 18.381], [-9.801, 10.535, 14.564], [-6.209, 6.772, 16.911], [-5.932, 8.816, 18.05], [-4.82, 7.872, 15.209], [-8.017, 9.588, 17.684], [-7.709, 11.664, 18.589], [-6.165, 11.222, 15.144], [-9.482, 12.892, 17.771], [-10.217, 15.023, 18.186], [-8.093, 13.888, 16.101], [-2.516, 6.488, 16.971], [-2.846, 8.626, 17.774], [-1.298, 7.603, 15.313], [-4.476, 9.806, 16.524], [-4.33, 11.678, 18.009], [-2.706, 10.99, 15.273], [-6.202, 12.76, 17.108], [-5.738, 14.537, 18.652], [-4.643, 13.928, 15.821], [-2.693, 12.942, 16.73], [-2.602, 15.077, 17.858], [-0.876, 13.92, 15.361], [-4.599, 15.897, 16.995], [-4.404, 17.922, 18.154], [-3.784, 16.975, 14.92], [-0.022, 0.088, 13.798], [-1.618, 4.39, 13.84], [-4.576, 0.738, 13.718], [-7.59, -2.611, 13.796], [-2.994, 8.626, 13.773], [-5.959, 5.233, 13.749], [-9.015, 1.788, 13.761], [-8.385, 4.42, 12.955], [-10.097, -3.548, 12.985], [-2.549, -0.886, 12.941], [-5.555, 7.874, 12.964], [-1.059, 6.951, 12.988], [-4.047, 3.388, 12.944], [-7.048, 0.032, 12.964], [-6.543, 2.615, 12.169], [-8.053, 6.974, 12.169], [-0.503, 9.59, 12.169], [-3.523, 6.102, 12.169], [-9.563, -0.872, 12.169], [-2.013, 1.744, 12.169], [-5.033, -1.744, 12.169], [-4.53, 0.872, 11.19], [-6.04, 5.231, 11.19], [-9.06, 1.744, 11.19], [-1.51, 4.359, 11.19], [-7.55, -2.615, 11.19], [0.0, 0.0, 11.19], [-3.02, 8.718, 11.19], [-2.517, -0.872, 10.29], [-4.027, 3.487, 10.29], [-7.047, 0.0, 10.29], [-10.066, -3.487, 10.29], [-5.537, 7.846, 10.29], [-8.556, 4.359, 10.29], [-1.007, 6.974, 10.29], [-0.503, 9.59, 9.463], [-2.013, 1.744, 9.463], [-5.033, -1.744, 9.463], [-8.053, 6.974, 9.463], [-3.523, 6.102, 9.463], [-6.543, 2.615, 9.463], [-9.563, -0.872, 9.463], [-9.06, 1.744, 8.389], [0.0, 0.0, 8.389], [-3.02, 8.718, 8.389], [-6.04, 5.231, 8.389], [-1.51, 4.359, 8.389], [-4.53, 0.872, 8.389], [-7.55, -2.615, 8.389], [-7.047, 0.0, 7.706], [-8.556, 4.359, 7.706], [-1.007, 6.974, 7.706], [-4.027, 3.487, 7.706], [-10.066, -3.487, 7.706], [-2.517, -0.872, 7.706], [-5.537, 7.846, 7.706], [-5.033, -1.744, 7.028], [-6.543, 2.615, 7.028], [-9.563, -0.872, 7.028], [-2.013, 1.744, 7.028], [-8.053, 6.974, 7.028], [-0.503, 9.59, 7.028], [-3.523, 6.102, 7.028]]}}, {"contact_thickness": "10 planes", "contact_strains": [0.0318, 0.0318], "area_A2": 129.0, "weight": 0.5, "values": {"electron_barrier_eV": 1.842, "hole_barrier_eV": 0.808, "work_function_of_slab_underside_eV": 4.282, "vacuum_level_change_on_adding_sheet_eV": 1.318, "rigid_work_of_separation_J_per_m2": 5.029, "spacing_between_outer_planes_A": 1.457}, "largest_force_eV_per_A": 0.037, "structure_from_learned_potential": {"cell_A": [[0.0, 12.205, 0.0], [-10.57, -6.103, 0.0], [0.0, 0.0, 26.538]], "symbols": ["Pt", "S", "S", "Pt", "S", "S", "Pt", "S", "S", "Pt", "S", "S", "Pt", "S", "S", "Pt", "S", "S", "Pt", "S", "S", "Pt", "S", "S", "Pt", "S", "S", "Pt", "S", "S", "Pt", "S", "S", "Pt", "S", "S", "W", "W", "W", "W", "W", "W", "W", "W", "W", "W", "W", "W", "W", "W", "W", "W", "W", "W", "W", "W", "W", "W", "W", "W", "W", "W", "W", "W", "W", "W", "W", "W", "W", "W", "W", "W", "W", "W", "W", "W", "W", "W", "W", "W", "W", "W", "W", "W", "W", "W", "W", "W", "W", "W", "W", "W", "W", "W", "W", "W", "W", "W", "W", "W", "W", "W", "W", "W", "W", "W"], "positions_A": [[-12.982, 3.457, 17.45], [-13.294, 5.472, 19.275], [-11.07, 4.64, 16.762], [-9.441, 3.4, 17.984], [-9.066, 5.463, 19.091], [-7.773, 4.447, 16.245], [-11.202, 6.106, 18.795], [-11.137, 8.282, 19.319], [-9.308, 7.757, 16.09], [-12.928, 9.326, 18.067], [-13.247, 11.475, 18.982], [-11.205, 10.474, 16.947], [-7.646, 6.481, 17.524], [-7.555, 8.344, 18.978], [-5.852, 7.417, 16.149], [-9.43, 9.368, 18.028], [-8.935, 11.177, 19.538], [-7.835, 10.517, 16.713], [-11.433, 12.525, 18.048], [-11.529, 14.623, 19.0], [-9.686, 13.479, 16.906], [-4.171, 6.275, 17.432], [-4.066, 8.38, 18.54], [-2.629, 6.495, 15.429], [-5.921, 9.482, 17.591], [-5.719, 11.599, 18.703], [-4.127, 10.467, 16.003], [-7.736, 12.507, 17.888], [-7.66, 14.53, 19.096], [-6.743, 13.537, 15.846], [-3.952, 12.507, 17.399], [-4.262, 14.355, 18.763], [-2.271, 13.165, 15.542], [-6.024, 15.448, 17.675], [-5.94, 17.701, 18.838], [-4.407, 16.304, 16.203], [-0.085, -0.014, 14.74], [-1.528, 4.421, 14.667], [-4.605, 0.902, 14.734], [-7.627, -2.756, 14.658], [-2.999, 8.758, 14.697], [-6.033, 5.248, 14.673], [-8.952, 1.766, 14.671], [-8.551, 4.386, 13.906], [-10.056, -3.479, 13.853], [-2.534, -0.899, 13.872], [-5.563, 7.841, 13.829], [-0.867, 7.019, 13.828], [-4.075, 3.478, 13.875], [-7.074, -0.071, 13.832], [-6.543, 2.615, 13.063], [-8.053, 6.974, 13.063], [-0.503, 9.59, 13.063], [-3.523, 6.102, 13.063], [-9.563, -0.872, 13.063], [-2.013, 1.744, 13.063], [-5.033, -1.744, 13.063], [-4.53, 0.872, 12.138], [-6.04, 5.231, 12.138], [-9.06, 1.744, 12.138], [-1.51, 4.359, 12.138], [-7.55, -2.615, 12.138], [0.0, 0.0, 12.138], [-3.02, 8.718, 12.138], [-2.517, -0.872, 11.209], [-4.027, 3.487, 11.209], [-7.047, 0.0, 11.209], [-10.066, -3.487, 11.209], [-5.537, 7.846, 11.209], [-8.556, 4.359, 11.209], [-1.007, 6.974, 11.209], [-0.503, 9.59, 10.344], [-2.013, 1.744, 10.344], [-5.033, -1.744, 10.344], [-8.053, 6.974, 10.344], [-3.523, 6.102, 10.344], [-6.543, 2.615, 10.344], [-9.563, -0.872, 10.344], [-9.06, 1.744, 9.435], [0.0, 0.0, 9.435], [-3.02, 8.718, 9.435], [-6.04, 5.231, 9.435], [-1.51, 4.359, 9.435], [-4.53, 0.872, 9.435], [-7.55, -2.615, 9.435], [-7.047, 0.0, 8.446], [-8.556, 4.359, 8.446], [-1.007, 6.974, 8.446], [-4.027, 3.487, 8.446], [-10.066, -3.487, 8.446], [-2.517, -0.872, 8.446], [-5.537, 7.846, 8.446], [-5.033, -1.744, 7.707], [-6.543, 2.615, 7.707], [-9.563, -0.872, 7.707], [-2.013, 1.744, 7.707], [-8.053, 6.974, 7.707], [-0.503, 9.59, 7.707], [-3.523, 6.102, 7.707], [-3.02, 8.718, 7.0], [-4.53, 0.872, 7.0], [-7.55, -2.615, 7.0], [0.0, 12.205, 7.0], [-6.04, 5.231, 7.0], [-9.06, 1.744, 7.0], [-1.51, 4.359, 7.0]]}, "structure_after_dft": {"cell_A": [[0.0, 12.205, 0.0], [-10.57, -6.103, 0.0], [0.0, 0.0, 26.538]], "symbols": ["Pt", "S", "S", "Pt", "S", "S", "Pt", "S", "S", "Pt", "S", "S", "Pt", "S", "S", "Pt", "S", "S", "Pt", "S", "S", "Pt", "S", "S", "Pt", "S", "S", "Pt", "S", "S", "Pt", "S", "S", "Pt", "S", "S", "W", "W", "W", "W", "W", "W", "W", "W", "W", "W", "W", "W", "W", "W", "W", "W", "W", "W", "W", "W", "W", "W", "W", "W", "W", "W", "W", "W", "W", "W", "W", "W", "W", "W", "W", "W", "W", "W", "W", "W", "W", "W", "W", "W", "W", "W", "W", "W", "W", "W", "W", "W", "W", "W", "W", "W", "W", "W", "W", "W", "W", "W", "W", "W", "W", "W", "W", "W", "W", "W"], "positions_A": [[-12.798, 3.173, 17.419], [-13.296, 5.346, 18.294], [-10.944, 4.331, 16.584], [-9.236, 3.283, 17.869], [-9.068, 5.394, 18.946], [-7.846, 4.42, 16.139], [-11.14, 5.984, 18.237], [-11.046, 8.021, 19.319], [-9.26, 7.792, 16.061], [-12.739, 9.47, 18.688], [-13.293, 11.657, 19.092], [-11.255, 10.439, 17.055], [-7.612, 6.413, 17.43], [-7.536, 8.213, 18.954], [-5.851, 7.563, 16.158], [-9.412, 9.289, 18.014], [-9.025, 11.116, 19.543], [-7.82, 10.475, 16.78], [-11.39, 12.56, 18.13], [-11.148, 14.619, 19.168], [-9.597, 13.336, 16.934], [-4.167, 6.346, 17.458], [-4.016, 8.435, 18.564], [-2.643, 6.512, 15.37], [-5.885, 9.508, 17.662], [-5.681, 11.558, 18.751], [-4.362, 10.652, 15.374], [-7.671, 12.444, 17.95], [-7.469, 14.464, 19.156], [-6.745, 13.489, 15.845], [-4.197, 13.066, 17.693], [-3.972, 14.535, 19.482], [-2.189, 13.251, 15.409], [-5.617, 15.362, 18.032], [-5.976, 17.62, 18.733], [-4.386, 16.379, 16.256], [-0.004, -0.021, 14.708], [-1.498, 4.447, 14.682], [-4.578, 0.871, 14.78], [-7.627, -2.759, 14.665], [-3.003, 8.797, 14.74], [-6.02, 5.167, 14.688], [-8.948, 1.756, 14.681], [-8.556, 4.381, 13.846], [-10.06, -3.444, 13.845], [-2.455, -0.886, 13.867], [-5.608, 7.786, 13.814], [-0.857, 7.03, 13.835], [-4.072, 3.493, 13.887], [-7.121, -0.064, 13.826], [-6.543, 2.615, 13.074], [-8.053, 6.974, 13.074], [-0.503, 9.59, 13.074], [-3.523, 6.102, 13.074], [-9.563, -0.872, 13.074], [-2.013, 1.744, 13.074], [-5.033, -1.744, 13.074], [-4.53, 0.872, 12.137], [-6.04, 5.231, 12.137], [-9.06, 1.744, 12.137], [-1.51, 4.359, 12.137], [-7.55, -2.615, 12.137], [0.0, 0.0, 12.137], [-3.02, 8.718, 12.137], [-2.517, -0.872, 11.214], [-4.027, 3.487, 11.214], [-7.047, 0.0, 11.214], [-10.066, -3.487, 11.214], [-5.537, 7.846, 11.214], [-8.556, 4.359, 11.214], [-1.007, 6.974, 11.214], [-0.503, 9.59, 10.315], [-2.013, 1.744, 10.315], [-5.033, -1.744, 10.315], [-8.053, 6.974, 10.315], [-3.523, 6.102, 10.315], [-6.543, 2.615, 10.315], [-9.563, -0.872, 10.315], [-9.06, 1.744, 9.481], [0.0, 0.0, 9.481], [-3.02, 8.718, 9.481], [-6.04, 5.231, 9.481], [-1.51, 4.359, 9.481], [-4.53, 0.872, 9.481], [-7.55, -2.615, 9.481], [-7.047, 0.0, 8.391], [-8.556, 4.359, 8.391], [-1.007, 6.974, 8.391], [-4.027, 3.487, 8.391], [-10.066, -3.487, 8.391], [-2.517, -0.872, 8.391], [-5.537, 7.846, 8.391], [-5.033, -1.744, 7.739], [-6.543, 2.615, 7.739], [-9.563, -0.872, 7.739], [-2.013, 1.744, 7.739], [-8.053, 6.974, 7.739], [-0.503, 9.59, 7.739], [-3.523, 6.102, 7.739], [-3.02, 8.718, 7.046], [-4.53, 0.872, 7.046], [-7.55, -2.615, 7.046], [0.0, 12.205, 7.046], [-6.04, 5.231, 7.046], [-9.06, 1.744, 7.046], [-1.51, 4.359, 7.046]]}}], "notes_on_the_results": {"notes": ["in the first cell, the atoms of the sheet's lowest plane lie from 0.67 to 2.32 Å over the contact's top plane, and the barriers are means over places that differ by up to 1.41 eV", "in the second cell, the atoms of the sheet's lowest plane lie from 0.66 to 2.35 Å over the contact's top plane, and the barriers are means over places that differ by up to 1.30 eV", "a bond in the sheet has changed by over 10%, so the barriers only say where the free sheet's edges would lie"]}, "run_times": ["starting structure from the learned potential PET-MAD, 2 runs (99 to 106 atoms): 110 to 149 s each on 16 vCPUs (AMD EPYC).", "r²SCAN+rVV10 relaxation in our DFT code, 3 runs (99 to 106 atoms): 537 to 2,937 s each on 60 vCPUs (AMD EPYC, Intel Xeon).", "r²SCAN+rVV10 single point in our DFT code, 2 runs (99 to 106 atoms): 167 to 229 s each on 60 vCPUs (AMD EPYC, Intel Xeon).", "r²SCAN+rVV10 single points on the whole and its two parts in our DFT code, 2 runs (99 to 106 atoms): 227 to 325 s each on 60 vCPUs (AMD EPYC, Intel Xeon)."]}